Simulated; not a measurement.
{"formula": "Li2B12H12", "space_group": "P2_1/c", "property": "effective masses", "method": {"name": "r²SCAN without spin–orbit coupling or phonons, as the bare bands' conductivity masses, averaged over each edge's carriers at 300 K", "program": "The DFT code and BoltzTraP2 26.3.1", "known_error": "We have no test on bands as narrow as its holes', whose masses depend strongly on the functional, and whose real carriers often hop as small polarons, while in our tests the electrons' masses of 12 semiconductors were 8% off HSE06's."}, "notes": ["A carrier's mass is the harmonic mean over directions.", "The distance to the next band is the least at one k-point, among the states within 0.1 eV of the edge.", "The remaining notes are on the crystal's structure and ground state.", "The gap in r²SCAN is typically 20 to 30% too narrow, by our tests."], "caution": "Some of these results are doubtful; see the notes after them.", "values": {"electron_mass_mₑ": 0.54, "electron_masses_by_direction_mₑ": {"at 2° from the normal to the ab plane": 0.47, "along b": 0.56, "at 2° from a": 0.59}, "electron_density_of_states_mass_mₑ": 0.53, "effective_density_of_conduction_states_at_300_K_per_cm3": 9.7e+18, "conduction_bottom_at": "Γ", "distance_to_the_next_conduction_band_eV": 0.71, "hole_mass_mₑ": 8.2, "hole_masses_by_direction_mₑ": {"at 2° from a": 4.6, "along b": 12, "at 2° from the normal to the ab plane": 15}, "hole_density_of_states_mass_mₑ": 14, "effective_density_of_valence_states_at_300_K_per_cm3": 1.3e+21, "valence_top_at": "Γ", "distance_to_the_next_valence_band_eV": 0.0}, "structure": {"cell": {"a": 6.724, "b": 9.36, "c": 9.802, "beta": 131.44}, "sites": [["Li", "4e", 0.1258, 0.1722, 0.2195], ["B", "4e", 0.2581, 0.5962, 0.316], ["B", "4e", 0.1857, 0.0433, 0.9003], ["B", "4e", 0.3188, 0.0836, 0.7973], ["B", "4e", 0.3381, 0.6162, 0.5276], ["B", "4e", 0.5526, 0.5514, 0.3603], ["B", "4e", 0.4371, 0.1752, -0.0023], ["H", "4e", 0.0839, 0.6637, 0.1855], ["H", "4e", -0.0392, 0.0712, 0.8266], ["H", "4e", 0.1891, 0.1409, 0.6517], ["H", "4e", 0.2223, 0.6995, 0.546], ["H", "4e", 0.5785, 0.5855, 0.2552], ["H", "4e", 0.3971, 0.1999, 0.4981]], "relaxed_in": "r²SCAN", "starting_structure": "a calculated one from the Materials Project"}, "ground_state": {"method": "r²SCAN", "program": "dft", "energy_above_hull_meV_per_atom": 0, "magnetic_order": "none"}, "notes_on_the_results": {"notes": ["A check of the slopes at some points suggests that the interpolation makes the holes about 10% too heavy.", "The remaining notes are on the crystal's structure and ground state.", "The crystal's relaxation moved far from the starting structure."]}, "run_times": {"this_property": ["r²SCAN single point with band energies, 6 runs (52 atoms, 24 k-points): from 6 s (bands at 1 k-point) to 64 s (bands at 320 k-points) on 16 vCPUs, summing to 2.6 min.", "BoltzTraP2, band interpolation and Boltzmann transport (52 atoms, 15 bands, 509 irreducible k-points): 6 s on 4 vCPUs (AMD EPYC).", "Together these used 42 vCPU-minutes."]}}